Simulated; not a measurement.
{"formula": "Zn3Al", "space_group": "P4/mmm", "property": "plasma frequency and Fermi velocity", "method": {"name": "r²SCAN", "program": "The DFT code and BoltzTraP2 26.3.1", "known_error": "In our tests on 28 metals, its plasma frequencies missed the measured ones by 13% in the median and were mostly too high, most of all in the magnets Fe and FeSn, at 1.7 and 2.6 times the measured."}, "notes": ["BoltzTraP2 interpolated the bands from 5355 irreducible k-points. The sums over the Fermi surface are at 300 K, without spin–orbit coupling. The plasma frequency is Drude's, unscreened. All electrons are taken to have one mean free path λ, which isn't calculated. Correlations that make electrons heavier are left out."], "values": {"plasma_frequency_eV": 11.38, "rms_fermi_velocity_1e5_m_per_s": 15.9, "resistivity_times_mean_free_path_1e-16_ohm_m2": 6.17, "lowest_plasma_frequency_eV": 11.08, "highest_plasma_frequency_eV": 11.52, "resistivity_times_mean_free_path_along_best_axis_1e-16_ohm_m2": 6.07, "resistivity_times_mean_free_path_along_worst_axis_1e-16_ohm_m2": 6.38}, "structure": {"cell": {"a": 2.76, "c": 7.792}, "sites": [["Zn", "1a", 0, 0, 0], ["Zn", "2h", 0.5, 0.5, 0.2443], ["Al", "1b", 0, 0, 0.5]], "relaxed_in": "r²SCAN", "starting_structure": "a calculated one from the Alexandria database"}, "ground_state": {"method": "r²SCAN", "program": "dft", "energy_above_hull_meV_per_atom": 36, "magnetic_order": "none"}, "notes_on_the_results": {"notes": ["The plasma frequency is 11.52 eV in the ab plane and 11.08 along c, with a root mean square of 11.38. On their own k-mesh, these sums have 0.29 states per eV and atom at the Fermi level.", "The resistivity times λ is 6.07 × 10⁻¹⁶ Ω m² in the ab plane and 6.38 along c, with a harmonic mean of 6.17."]}, "run_times": {"this_property": ["r²SCAN single point with band energies, 7 runs (4 atoms, 726 k-points): from 4 s (bands at 126 k-points) to 13 s (bands at 767 k-points) on 4 vCPUs, summing to 53 s.", "r²SCAN single point with band energies, 5 runs (4 atoms, 726 k-points): from 5 s (bands at 994 k-points) to 16 s (bands at 1,785 k-points) on 16 vCPUs, summing to 46 s.", "BoltzTraP2, band interpolation and Boltzmann transport, 4 runs (4 atoms, 4 bands): from 8 s (126 irreducible k-points) to 38 s (1,989 irreducible k-points) on 4 vCPUs (AMD EPYC), summing to 68 s.", "BoltzTraP2, band interpolation and Boltzmann transport (4 atoms, 4 bands, 5,355 irreducible k-points): 2.9 min on 32 vCPUs (AMD EPYC).", "Together these used 1.9 vCPU-hours."]}}